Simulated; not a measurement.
{"formula": "BaSbTe2F", "space_group": "P4/nmm", "property": "electronic permittivity and Born charges", "method": {"name": "HSE06 perturbation theory, with the ions held, on the structure from r²SCAN+rVV10", "program": "dft", "known_error": "In our tests of HSE06 on 19 crystals without moments, the electronic permittivity was typically 2% from the measured one, and at worst 35% too low."}, "notes": ["The remaining notes are on the crystal's structure and ground state.", "The ground state's two gaps alone don't show whether spin–orbit coupling has inverted the bands.", "Without spin–orbit coupling, a narrow gap in r²SCAN+rVV10 of a compound of Sb, Te, Hg or Tl can be too wide as well as too narrow.", "With spin–orbit coupling a gap in r²SCAN+rVV10 is usually too narrow, unless the bands are inverted, so it needn't be nearer the real one than the gap without."], "caution": "Some of these results are doubtful; see the notes after them.", "values": {"electronic_permittivity": null, "refractive_index": null, "principal_refractive_indices": null, "birefringence": null, "reflectance_below_the_gap": null, "electronic_polarisability_Å3_per_formula_unit": null, "electronic_permittivity_tensor": null, "born_charges_e": null}, "structure": {"origin_choice": 2, "cell": {"a": 4.387, "c": 15.736}, "sites": [["Ba", "2c", 0.25, 0.25, 0.0946], ["Sb", "2c", 0.25, 0.25, 0.6269], ["Te", "2c", 0.25, 0.25, 0.3991], ["Te", "2c", 0.25, 0.25, 0.8018], ["F", "2a", 0.75, 0.25, 0]], "relaxed_in": "r²SCAN+rVV10", "starting_structure": "a guess, made by putting other elements into a structure that a learned potential had relaxed, and scaling its cell"}, "ground_state": {"method": "r²SCAN+rVV10", "program": "dft", "energy_above_hull_meV_per_atom": 39, "magnetic_order": "none"}, "notes_on_the_results": {"notes": ["The numbers that follow are only as calculated, and are too unsure to count as results. The response to a field didn't converge with the k-points of our usual mesh, and no finer one was run. The DFT code puts the error of ε∞ at 61.", "Electronic permittivity ε∞, with the ions held: 67.16 in the plane of a and b and 6.48 along c, with a mean of 46.93. Well below the gap and above the vibrations, the mean gives a refractive index of 6.851, and the birefringence is 5.650, with the lower index for a field along c.", "Born charges in e, as means over directions: Ba +3.36 (principal values +2.57, +2.57 and +4.94), Sb +12.18 (principal values +2.46, +17.03 and +17.03), Te1 −11.62 (principal values −16.97, −16.97 and −0.92), Te2 −1.76 (principal values −2.78, −1.25 and −1.25), F −2.16 (principal values −3.70, −1.39 and −1.39).", "Where the gap without exact exchange is narrow or closed, as it is here, HSE06's electronic permittivity can be far off.", "Spin–orbit coupling more than halves the gap in r²SCAN+rVV10, so these values, which leave it out, may be far off.", "The structure's stability wasn't tested in HSE06. In r²SCAN+rVV10 a vibration at Γ is imaginary, at 98i cm⁻¹."]}, "run_times": {"this_property": ["HSE06 single point (10 atoms, 32 k-points): 36 s on 16 vCPUs (Intel Xeon).", "HSE06 DFPT permittivity and Born charges with their ground state (10 atoms, 32 k-points, 400-point k-mesh for the field's response in a reduced basis, 9-point k-mesh for the exact exchange in that response): 32 min on 32 vCPUs (Intel Xeon).", "Together these used 17 vCPU-hours."]}}